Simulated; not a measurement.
{"material": "amorphous Ga₁O₁.₂₉N₀.₁₄ on monolayer MoTe₂", "family": "amorphous insulators on monolayer channels", "design": {"channel": "MoTe2", "host": "Ga", "guest": null, "share": 0.5, "nitrogen": 0.1}, "what": "one periodic stack of amorphous Ga₁O₁.₂₉N₀.₁₄ and monolayer MoTe₂, with two interfaces", "formula": "Ga70Mo12H8N10O94Te24", "method": "A stack is periodic, with one perfect trigonal prismatic sheet of 12 formula units between the two faces of a film of the insulator. The film was melted and quenched alone by the learned potential PET-MAD, with every mass set to 25 u, and four hydrogens on each face, which extra anions balance (two H₂O in an oxide). Restraints kept it within 21 Å, the anions apart, and each hydrogen on an anion near its face. That potential, with D3's dispersion, laid the sheet on the film and set the stack's height. Then r²SCAN+rVV10 relaxed its atoms for up to about eight steps at Γ, and r²SCAN at one other k-point lined up the sheet and the film's middle by the potentials at their atoms. The insulator's edges are medians over 6 cells of the glass alone, which PET-MAD quenched and r²SCAN relaxed. They are from PBE0 with 1/ε∞ of exact exchange, in one snapshot of PET-MAD's zero-point and 300 K vibrations. The sheet is cut from the 2H crystal, as r²SCAN+rVV10 relaxes that. Its edges are the free sheet's in HSE06, each moved as spin–orbit coupling moves r²SCAN's. The code is our DFT code, but for the crystal, the spin–orbit shifts and the glass's ε∞, which are VASP's.", "check_against_measurements": {"summary": "This method failed its check, against 20 barriers for holes by photoemission on MoS₂ and WS₂ of one or more layers. A change of insulator was 1.31 eV off (root mean square), where 0.5 was allowed and predicting no change gives 1.28. The values were 1.0 eV off, and the worst, one each of TiO₂ and ZnO, 2.5 eV. Three changes of channel on silica were 0.95 eV off, against 0.57. Six conduction edges by internal photoemission were from 0.4 eV too low to 1.4 eV too high. These figures are from before hydrogen was tethered to the anions in the melt. The channel's gap, which the barrier for electrons subtracts, is unchecked, as are the density, the permittivity and the bonds.", "properties": {}}, "caveats": ["The barriers rest on the dipoles of the film's faces, which the potential and the assumed amount of hydrogen set, and the standard errors leave that out. The potential feels no long-range field, and nothing keeps a film unpolarised. So a stack's barriers are for the film's middle, between faces whose own can differ by 2 eV. An insulator that is grown on a sheet may meet it quite differently, and its screening of the sheet's gap isn't included.", "A stack has a gap if r²SCAN gives it over 0.3 eV at its one k-point. The others are averaged in, and the mean is unsound if they are the majority.", "By our own rule, a cell is partly crystallised if its cations' strongest Bragg peak is over half a perfect crystal's. Glassy ones have 0.15 to 0.4 of it, and some lie between.", "The hybrid's gaps of these glasses can miss those of real films by about 2 eV either way. Silica's is 9.9 eV against a measured 8.9 (Afanas'ev and Stesmans, 2000).", "The quick quench leaves defects in some films, such as molecules of water, or silicon with under four anions."], "this_stack": {"electron_barrier_ev": 0.077, "hole_barrier_ev": 2.844, "r2scan_gap_at_one_k_point_ev": 1.487}, "mean_of_all_stacks": {"electron_barrier_ev": -0.488, "hole_barrier_ev": 3.404, "percent_with_a_gap": 93.75}, "partly_crystallised": false, "strongest_bragg_peak_of_the_cations": 0.146, "closest_pair_across_without_hydrogen": {"atoms": "Te–Ga", "angstrom": 2.82}, "hydrogens_on_no_anion": 0, "oxygens_with_two_or_more_hydrogens": 0, "quench_ps": 15.0, "structure_from_learned_potential": {"lattice_angstrom": [[12.271, 0.0, 0.0], [-6.135, 10.627, 0.0], [0.0, 0.0, 26.491]], "sites_fractional": [["Mo", 0.1847, 0.6725, 0.0675], ["Te", 0.8498, 0.3395, 0.9984], ["Te", 0.8528, 0.3416, 0.1337], ["Mo", 0.3515, 0.008, 0.0683], ["Te", 0.0199, 0.6749, 0.9988], ["Te", 0.0179, 0.6735, 0.1349], ["Mo", 0.1845, 0.1752, 0.0673], ["Te", 0.8518, 0.8411, 0.999], ["Te", 0.8499, 0.8381, 0.1342], ["Mo", 0.3522, 0.5077, 0.0665], ["Te", 0.0174, 0.1726, 0.9987], ["Te", 0.0186, 0.1772, 0.1343], ["Mo", 0.521, 0.8408, 0.0686], ["Te", 0.1865, 0.5078, 0.9981], ["Te", 0.1848, 0.5057, 0.1347], ["Mo", 0.5172, 0.3389, 0.0666], ["Te", 0.1848, 0.0089, 0.0004], ["Te", 0.1834, 0.0081, 0.1358], ["Mo", 0.6837, 0.6735, 0.0664], ["Te", 0.3511, 0.3399, 0.9986], ["Te", 0.3519, 0.3411, 0.1347], ["Mo", 0.8523, 0.0077, 0.0673], ["Te", 0.5187, 0.6757, 0.9987], ["Te", 0.5182, 0.6721, 0.1354], ["Mo", 0.6847, 0.1735, 0.0672], ["Te", 0.3549, 0.8406, 0.0024], ["Te", 0.3514, 0.8399, 0.1359], ["Mo", 0.8525, 0.508, 0.0662], ["Te", 0.5172, 0.1713, 0.999], ["Te", 0.5184, 0.1743, 0.1353], ["Mo", 0.0184, 0.8406, 0.0674], ["Te", 0.6838, 0.5062, 0.9985], ["Te", 0.6846, 0.5065, 0.1338], ["Mo", 0.0188, 0.3415, 0.0656], ["Te", 0.6859, 0.0069, 0.9997], ["Te", 0.6872, 0.0089, 0.1358], ["O", 0.9184, 0.1797, 0.6311], ["Ga", 0.0532, 0.1836, 0.6625], ["Ga", 0.7311, 0.3307, 0.3878], ["Ga", 0.9621, 0.5722, 0.5693], ["O", 0.6762, 0.745, 0.411], ["Ga", 0.3829, 0.5654, 0.7948], ["O", 0.3434, 0.1129, 0.5487], ["Ga", 0.2224, 0.9041, 0.4102], ["O", 0.313, 0.8358, 0.5708], ["O", 0.1319, 0.086, 0.3255], ["Ga", 0.4992, 0.034, 0.7841], ["O", 0.5555, 0.6583, 0.306], ["Ga", 0.0441, 0.9771, 0.2775], ["Ga", 0.7715, 0.9297, 0.4011], ["Ga", 0.9213, 0.482, 0.6638], ["O", 0.3639, 0.4111, 0.7735], ["Ga", 0.44, 0.2611, 0.5957], ["Ga", 0.5017, 0.2895, 0.8218], ["Ga", 0.2615, 0.3004, 0.8261], ["O", 0.2983, 0.5407, 0.3746], ["Ga", 0.9912, 0.5038, 0.8161], ["Ga", 0.4464, 0.2119, 0.7078], ["Ga", 0.7039, 0.0807, 0.8576], ["Ga", 0.1006, 0.2897, 0.4679], ["O", 0.735, 0.1888, 0.553], ["Ga", 0.259, 0.6426, 0.4128], ["Ga", 0.1968, 0.8244, 0.778], ["O", 0.5947, 0.3146, 0.5622], ["Ga", 0.9644, 0.2078, 0.7993], ["O", 0.9181, 0.3909, 0.5917], ["O", 0.7055, 0.2497, 0.6562], ["O", 0.3967, 0.3743, 0.5745], ["O", 0.6867, 0.9412, 0.4593], ["O", 0.0178, 0.0428, 0.7019], ["O", 0.5662, 0.9654, 0.8925], ["O", 0.5212, 0.8815, 0.3775], ["Ga", 0.3827, 0.836, 0.3234], ["Ga", 0.638, 0.0352, 0.3434], ["Ga", 0.5154, 0.1269, 0.4293], ["O", 0.3865, 0.5148, 0.6706], ["O", 0.7508, 0.2478, 0.874], ["Ga", 0.2495, 0.7564, 0.5119], ["O", 0.8879, 0.4851, 0.5049], ["Ga", 0.2288, 0.2976, 0.5692], ["N", 0.6873, 0.6421, 0.6266], ["O", 0.8288, 0.5146, 0.7157], ["O", 0.0991, 0.9107, 0.7773], ["O", 0.0034, 0.5976, 0.3181], ["O", 0.4478, 0.2289, 0.3008], ["Ga", 0.5866, 0.0492, 0.5417], ["O", 0.44, 0.7942, 0.6654], ["Ga", 0.2499, 0.1225, 0.4951], ["Ga", 0.0994, 0.0909, 0.3923], ["N", 0.3385, 0.2112, 0.8489], ["Ga", 0.5777, 0.3581, 0.4979], ["O", 0.6814, 0.0372, 0.6818], ["O", 0.8271, 0.5045, 0.3986], ["O", 0.0583, 0.3668, 0.3267], ["Ga", 0.5115, 0.8742, 0.4468], ["Ga", 0.3777, 0.5814, 0.3102], ["O", 0.8907, 0.0684, 0.54], ["Ga", 0.9088, 0.2385, 0.5644], ["N", 0.0637, 0.2253, 0.4027], ["O", 0.8186, 0.4355, 0.8123], ["O", 0.6132, 0.4595, 0.8329], ["O", 0.3408, 0.7028, 0.888], ["O", 0.3191, 0.4108, 0.2998], ["O", 0.2683, 0.5981, 0.7604], ["O", 0.9745, 0.3043, 0.5003], ["O", 0.1799, 0.8374, 0.4768], ["O", 0.8787, 0.326, 0.385], ["Ga", 0.7393, 0.3273, 0.5917], ["O", 0.282, 0.4585, 0.8524], ["Ga", 0.3405, 0.0598, 0.854], ["Ga", 0.0022, 0.0246, 0.5708], ["Ga", 0.1043, 0.7809, 0.3071], ["Ga", 0.9494, 0.7409, 0.7636], ["N", 0.2764, 0.8992, 0.2928], ["O", 0.0408, 0.6329, 0.6336], ["O", 0.6338, 0.2869, 0.4506], ["O", 0.7356, 0.7767, 0.5209], ["O", 0.4163, 0.2835, 0.473], ["O", 0.5171, 0.1473, 0.836], ["O", 0.0841, 0.5471, 0.4212], ["O", 0.5894, 0.898, 0.5533], ["Ga", 0.54, 0.5312, 0.6564], ["Ga", 0.0314, 0.8248, 0.5027], ["O", 0.1871, 0.5565, 0.67], ["O", 0.732, 0.3907, 0.3167], ["N", 0.5412, 0.4627, 0.3746], ["Ga", 0.6725, 0.6992, 0.7634], ["O", 0.5402, 0.6955, 0.7935], ["O", 0.0456, 0.6711, 0.7913], ["Ga", 0.414, 0.3417, 0.3309], ["O", 0.7964, 0.6706, 0.7937], ["O", 0.1892, 0.0414, 0.4343], ["N", 0.9379, 0.7632, 0.693], ["O", 0.8068, 0.4982, 0.617], ["O", 0.4754, 0.0739, 0.7211], ["O", 0.214, 0.7929, 0.7114], ["Ga", 0.7398, 0.93, 0.524], ["O", 0.5647, 0.3167, 0.7566], ["Ga", 0.4277, 0.4085, 0.4287], ["N", 0.7924, 0.0468, 0.3509], ["Ga", 0.7862, 0.605, 0.67], ["O", 0.931, 0.9472, 0.4061], ["N", 0.8127, 0.6985, 0.3357], ["O", 0.3603, 0.7053, 0.2842], ["O", 0.0546, 0.516, 0.8792], ["O", 0.8831, 0.8939, 0.6102], ["Ga", 0.1298, 0.0699, 0.7547], ["Ga", 0.9252, 0.2094, 0.3643], ["Ga", 0.356, 0.5856, 0.5063], ["N", 0.3636, 0.7277, 0.471], ["O", 0.1604, 0.3892, 0.5886], ["Ga", 0.119, 0.4417, 0.7253], ["O", 0.381, 0.6404, 0.5738], ["Ga", 0.797, 0.7308, 0.5771], ["Ga", 0.7241, 0.9868, 0.7402], ["O", 0.2662, 0.7798, 0.3799], ["Ga", 0.8372, 0.5636, 0.3308], ["Ga", 0.5658, 0.0859, 0.663], ["O", 0.0812, 0.8373, 0.3696], ["O", 0.1705, 0.9265, 0.6257], ["Ga", 0.8288, 0.2087, 0.6818], ["O", 0.8754, 0.1434, 0.7394], ["O", 0.9142, 0.7354, 0.4528], ["O", 0.042, 0.3876, 0.7904], ["O", 0.3775, 0.0391, 0.3885], ["O", 0.6377, 0.5641, 0.7209], ["Ga", 0.3223, 0.9898, 0.597], ["O", 0.207, 0.4645, 0.478], ["Ga", 0.0131, 0.475, 0.3585], ["O", 0.0266, 0.8287, 0.2605], ["O", 0.1761, 0.2227, 0.5069], ["Ga", 0.0936, 0.7874, 0.6621], ["O", 0.4596, 0.3535, 0.6689], ["O", 0.6235, 0.1619, 0.3754], ["Ga", 0.4048, 0.8661, 0.8743], ["O", 0.4975, 0.0115, 0.602], ["O", 0.5047, 0.0137, 0.479], ["O", 0.8643, 0.1097, 0.8493], ["Ga", 0.1958, 0.3599, 0.3565], ["Ga", 0.6462, 0.6276, 0.3568], ["Ga", 0.7125, 0.4797, 0.7687], ["O", 0.2957, 0.2953, 0.3867], ["O", 0.1578, 0.3181, 0.702], ["Ga", 0.8909, 0.8853, 0.6808], ["Ga", 0.4448, 0.8139, 0.5975], ["O", 0.9328, 0.7126, 0.5534], ["Ga", 0.9196, 0.7971, 0.3873], ["Ga", 0.277, 0.5239, 0.6229], ["Ga", 0.2122, 0.547, 0.8817], ["O", 0.0805, 0.9808, 0.5241], ["O", 0.1294, 0.152, 0.6084], ["O", 0.4251, 0.1427, 0.6418], ["O", 0.318, 0.9558, 0.9104], ["O", 0.5144, 0.0053, 0.2976], ["Ga", 0.3259, 0.3546, 0.7076], ["O", 0.76, 0.8582, 0.7288], ["Ga", 0.8372, 0.564, 0.4618], ["O", 0.4696, 0.5489, 0.4748], ["O", 0.1055, 0.1806, 0.7987], ["O", 0.9525, 0.3755, 0.6993], ["O", 0.6804, 0.5314, 0.4859], ["N", 0.3419, 0.9157, 0.8151], ["Ga", 0.4041, 0.0692, 0.3161], ["Ga", 0.6424, 0.6583, 0.4718], ["O", 0.2857, 0.1819, 0.7276], ["Ga", 0.3005, 0.704, 0.7024], ["Ga", 0.0375, 0.475, 0.4869], ["O", 0.9763, 0.0377, 0.2336], ["O", 0.1149, 0.607, 0.5328], ["O", 0.6342, 0.0098, 0.7909], ["H", 0.288, 0.9006, 0.2547], ["H", 0.5905, 0.7426, 0.2931], ["H", 0.9148, 0.9678, 0.2141], ["H", 0.6469, 0.3542, 0.3032], ["H", 0.6681, 0.4899, 0.8616], ["H", 0.8356, 0.2812, 0.8864], ["H", 0.778, 0.3571, 0.8341], ["H", 0.2299, 0.8955, 0.9152]]}, "structure_after_r2scan": {"lattice_angstrom": [[12.271, 0.0, 0.0], [-6.135, 10.627, 0.0], [0.0, 0.0, 26.491]], "sites_fractional": [["Mo", 0.2259, 0.6922, 0.0643], ["Te", 0.8932, 0.3581, 0.9969], ["Te", 0.8954, 0.3596, 0.1308], ["Mo", 0.3974, 0.0298, 0.0651], ["Te", 0.0635, 0.6963, 0.9955], ["Te", 0.0628, 0.6926, 0.1337], ["Mo", 0.2263, 0.1954, 0.0653], ["Te", 0.8968, 0.8602, 0.9977], ["Te", 0.8938, 0.8578, 0.1308], ["Mo", 0.3999, 0.5303, 0.063], ["Te", 0.0624, 0.1922, 0.9949], ["Te", 0.062, 0.1952, 0.1339], ["Mo", 0.5672, 0.8578, 0.0651], ["Te", 0.2283, 0.5264, 0.9967], ["Te", 0.2293, 0.5253, 0.1309], ["Mo", 0.5643, 0.357, 0.0638], ["Te", 0.2287, 0.0301, 0.9988], ["Te", 0.2291, 0.0284, 0.1333], ["Mo", 0.7251, 0.6896, 0.0636], ["Te", 0.3965, 0.359, 0.9966], ["Te", 0.3984, 0.3625, 0.1313], ["Mo", 0.8986, 0.0309, 0.0646], ["Te", 0.5649, 0.6951, 0.9943], ["Te", 0.5629, 0.6911, 0.1332], ["Mo", 0.7247, 0.1903, 0.0642], ["Te", 0.3998, 0.86, 0.9997], ["Te", 0.3966, 0.8592, 0.1319], ["Mo", 0.8984, 0.53, 0.0637], ["Te", 0.5605, 0.1901, 0.9947], ["Te", 0.5626, 0.1932, 0.1335], ["Mo", 0.0641, 0.8587, 0.0654], ["Te", 0.7292, 0.5251, 0.9955], ["Te", 0.7297, 0.5254, 0.1317], ["Mo", 0.0618, 0.3564, 0.0633], ["Te", 0.7304, 0.0262, 0.9963], ["Te", 0.7307, 0.0274, 0.1329], ["O", 0.9152, 0.1802, 0.632], ["Ga", 0.0482, 0.1807, 0.6644], ["Ga", 0.7198, 0.3296, 0.3872], ["Ga", 0.9526, 0.5672, 0.5698], ["O", 0.6668, 0.7421, 0.4117], ["Ga", 0.3704, 0.5727, 0.8053], ["O", 0.3335, 0.1087, 0.5469], ["Ga", 0.2112, 0.9016, 0.4099], ["O", 0.3087, 0.8371, 0.5698], ["O", 0.1114, 0.0801, 0.3239], ["Ga", 0.4955, 0.0313, 0.7825], ["O", 0.5453, 0.6562, 0.3062], ["Ga", 0.0133, 0.9679, 0.2779], ["Ga", 0.7613, 0.9279, 0.4019], ["Ga", 0.9143, 0.4788, 0.6651], ["O", 0.3548, 0.4157, 0.7778], ["Ga", 0.4289, 0.2562, 0.5947], ["Ga", 0.4952, 0.2809, 0.8227], ["Ga", 0.2578, 0.295, 0.8286], ["O", 0.2884, 0.5391, 0.3744], ["Ga", 0.992, 0.5026, 0.8201], ["Ga", 0.4404, 0.2104, 0.7073], ["Ga", 0.697, 0.0737, 0.8582], ["Ga", 0.0918, 0.2873, 0.468], ["O", 0.7267, 0.1858, 0.554], ["Ga", 0.2493, 0.6411, 0.4125], ["Ga", 0.1909, 0.8197, 0.7776], ["O", 0.5854, 0.3103, 0.5626], ["Ga", 0.9621, 0.2056, 0.8006], ["O", 0.9098, 0.3878, 0.5922], ["O", 0.6982, 0.2428, 0.6572], ["O", 0.3879, 0.3716, 0.5752], ["O", 0.6763, 0.9365, 0.4605], ["O", 0.0155, 0.0394, 0.7029], ["O", 0.5589, 0.9501, 0.8904], ["O", 0.5111, 0.8797, 0.3782], ["Ga", 0.3705, 0.8331, 0.3229], ["Ga", 0.6262, 0.0325, 0.3437], ["Ga", 0.5055, 0.1243, 0.429], ["O", 0.3805, 0.5148, 0.6714], ["O", 0.7422, 0.2389, 0.8766], ["Ga", 0.2406, 0.755, 0.5118], ["O", 0.8784, 0.4816, 0.5049], ["Ga", 0.2199, 0.2945, 0.5693], ["N", 0.6803, 0.6378, 0.6277], ["O", 0.8237, 0.5116, 0.7178], ["O", 0.0936, 0.906, 0.7776], ["O", 0.9939, 0.5969, 0.3178], ["O", 0.4355, 0.2252, 0.3009], ["Ga", 0.5766, 0.0481, 0.5422], ["O", 0.4314, 0.7994, 0.6655], ["Ga", 0.2387, 0.1187, 0.4942], ["Ga", 0.0881, 0.0888, 0.3912], ["N", 0.3312, 0.1988, 0.849], ["Ga", 0.5687, 0.3552, 0.4982], ["O", 0.681, 0.0319, 0.6826], ["O", 0.8155, 0.5033, 0.3986], ["O", 0.0485, 0.3645, 0.3266], ["Ga", 0.5017, 0.8714, 0.4473], ["Ga", 0.3674, 0.5789, 0.3097], ["O", 0.8813, 0.0646, 0.5418], ["Ga", 0.9008, 0.2358, 0.5652], ["N", 0.0536, 0.2236, 0.4027], ["O", 0.8184, 0.4319, 0.8146], ["O", 0.6083, 0.4495, 0.8355], ["O", 0.3401, 0.6797, 0.8648], ["O", 0.3082, 0.4084, 0.2999], ["O", 0.2606, 0.5941, 0.7601], ["O", 0.9655, 0.3012, 0.5008], ["O", 0.1703, 0.8354, 0.4768], ["O", 0.8677, 0.3254, 0.3837], ["Ga", 0.7299, 0.3228, 0.5931], ["O", 0.269, 0.4412, 0.859], ["Ga", 0.3368, 0.0484, 0.8549], ["Ga", 0.9941, 0.0209, 0.5721], ["Ga", 0.0919, 0.7816, 0.3059], ["Ga", 0.9433, 0.7344, 0.765], ["N", 0.2645, 0.8963, 0.2922], ["O", 0.0319, 0.6281, 0.6336], ["O", 0.6246, 0.2841, 0.4507], ["O", 0.7248, 0.7733, 0.5225], ["O", 0.4074, 0.2824, 0.473], ["O", 0.5122, 0.1394, 0.8361], ["O", 0.074, 0.5436, 0.4209], ["O", 0.5796, 0.8969, 0.5541], ["Ga", 0.5333, 0.529, 0.658], ["Ga", 0.0217, 0.8209, 0.5037], ["O", 0.1802, 0.5538, 0.67], ["O", 0.7223, 0.391, 0.3161], ["N", 0.5312, 0.4599, 0.3742], ["Ga", 0.6643, 0.6928, 0.766], ["O", 0.5341, 0.6917, 0.796], ["O", 0.0413, 0.6671, 0.7929], ["Ga", 0.4031, 0.3391, 0.3305], ["O", 0.7896, 0.6633, 0.7949], ["O", 0.1785, 0.0395, 0.4332], ["N", 0.9312, 0.7581, 0.6943], ["O", 0.7966, 0.4921, 0.6192], ["O", 0.4719, 0.0734, 0.7196], ["O", 0.2048, 0.7885, 0.7106], ["Ga", 0.7302, 0.9275, 0.5253], ["O", 0.5605, 0.3126, 0.7576], ["Ga", 0.4185, 0.4062, 0.4287], ["N", 0.7806, 0.0461, 0.3528], ["Ga", 0.7778, 0.6008, 0.6724], ["O", 0.9204, 0.9454, 0.4064], ["N", 0.8026, 0.6974, 0.336], ["O", 0.3478, 0.7017, 0.2844], ["O", 0.0558, 0.5175, 0.8831], ["O", 0.8768, 0.89, 0.612], ["Ga", 0.1266, 0.0674, 0.7568], ["Ga", 0.9147, 0.2082, 0.3646], ["Ga", 0.3458, 0.583, 0.5063], ["N", 0.3533, 0.725, 0.471], ["O", 0.1533, 0.388, 0.5877], ["Ga", 0.1155, 0.4405, 0.7269], ["O", 0.3717, 0.6375, 0.5741], ["Ga", 0.7886, 0.7278, 0.5783], ["Ga", 0.7245, 0.9845, 0.7418], ["O", 0.2561, 0.7782, 0.38], ["Ga", 0.8283, 0.5633, 0.3309], ["Ga", 0.5635, 0.0754, 0.6642], ["O", 0.0704, 0.8354, 0.3693], ["O", 0.1555, 0.9159, 0.6217], ["Ga", 0.8255, 0.207, 0.6832], ["O", 0.8746, 0.1418, 0.7399], ["O", 0.9052, 0.7329, 0.4532], ["O", 0.0374, 0.3844, 0.7923], ["O", 0.3667, 0.0356, 0.3884], ["O", 0.6321, 0.5615, 0.722], ["Ga", 0.3128, 0.9888, 0.5972], ["O", 0.1971, 0.4623, 0.4779], ["Ga", 0.0037, 0.4736, 0.3578], ["O", 0.0115, 0.827, 0.26], ["O", 0.1678, 0.2208, 0.5068], ["Ga", 0.0848, 0.7829, 0.662], ["O", 0.4528, 0.3532, 0.6713], ["O", 0.6108, 0.1612, 0.3739], ["Ga", 0.4012, 0.8492, 0.8682], ["O", 0.4904, 0.0159, 0.6028], ["O", 0.4971, 0.0124, 0.4789], ["O", 0.8569, 0.1025, 0.8483], ["Ga", 0.1859, 0.3587, 0.3568], ["Ga", 0.6361, 0.626, 0.3572], ["Ga", 0.7089, 0.4742, 0.7716], ["O", 0.2857, 0.293, 0.3864], ["O", 0.1537, 0.317, 0.7028], ["Ga", 0.887, 0.8819, 0.6827], ["Ga", 0.4351, 0.8096, 0.5973], ["O", 0.9224, 0.7073, 0.5538], ["Ga", 0.9094, 0.7952, 0.3879], ["Ga", 0.2696, 0.5195, 0.6235], ["Ga", 0.208, 0.534, 0.8909], ["O", 0.068, 0.9776, 0.5232], ["O", 0.1215, 0.1496, 0.6088], ["O", 0.4009, 0.1376, 0.6418], ["O", 0.3084, 0.9298, 0.9073], ["O", 0.5021, 0.0007, 0.2979], ["Ga", 0.323, 0.358, 0.7122], ["O", 0.7569, 0.8536, 0.7311], ["Ga", 0.828, 0.5615, 0.4622], ["O", 0.4601, 0.5473, 0.4747], ["O", 0.1006, 0.1759, 0.8005], ["O", 0.948, 0.3741, 0.7005], ["O", 0.6707, 0.5286, 0.486], ["N", 0.3397, 0.9095, 0.8121], ["Ga", 0.393, 0.066, 0.316], ["Ga", 0.6332, 0.6561, 0.4726], ["O", 0.283, 0.1827, 0.7313], ["Ga", 0.2934, 0.7002, 0.7028], ["Ga", 0.0286, 0.4722, 0.4869], ["O", 0.9214, 0.0172, 0.2426], ["O", 0.1056, 0.6054, 0.5324], ["O", 0.6314, 0.0093, 0.7902], ["H", 0.2771, 0.8991, 0.254], ["H", 0.5822, 0.7378, 0.2904], ["H", 0.8617, 0.9487, 0.2218], ["H", 0.6383, 0.3543, 0.3016], ["H", 0.6588, 0.481, 0.8655], ["H", 0.8247, 0.2722, 0.8916], ["H", 0.7769, 0.3546, 0.8365], ["H", 0.2199, 0.8723, 0.9137]]}, "definitions": "The barrier for holes is the channel's valence edge less the insulator's, and that for electrons is the insulator's conduction edge less the channel's. By our own rule, the glass's valence edge passes over one filled level for every 20 anions, which in oxides usually puts it 0.2 to 0.7 eV under the highest, and with nitrogen can put it further. Its conduction edge passes over up to as many empty levels that are spread over fewer than ten atoms.", "run_times": ["r²SCAN and HSE06 on the channel in our DFT code, 2 runs (3 to 12 atoms): 17 to 235 s each on 16 vCPUs (AMD EPYC, Intel Xeon).", "melt, quench and vibrations of the glass with PET-MAD, 6 runs (124 atoms): 2,705 to 3,780 s each on 4 vCPUs (AMD EPYC).", "r²SCAN relaxation of the glass in our DFT code, 6 runs (124 atoms): 162 to 2,187 s each on 16 vCPUs (AMD EPYC, Intel Xeon).", "levels of the glass in our DFT code, once with HSE06 and twice with dielectric-dependent PBE0, 6 runs (124 atoms): 413 to 1,172 s each on 16 vCPUs (AMD EPYC, Intel Xeon).", "melt and quench of the film with PET-MAD, 16 runs (182 atoms): 3,112 to 6,368 s each on 4 vCPUs (AMD EPYC).", "relaxation of the sheet on the film with PET-MAD and D3, 16 runs (218 atoms): 325 to 1,156 s each on 4 vCPUs (AMD EPYC, Intel Xeon).", "r²SCAN+rVV10 relaxation of the stack in our DFT code, 16 runs (218 atoms): 138 to 274 s each on 16 vCPUs (AMD EPYC, Intel Xeon)."]}